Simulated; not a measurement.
{"formula": "Cs2TlIrCl6", "space_group": "Fm-3m", "property": "band gap", "method": {"name": "HSE06, without phonons or spin–orbit coupling, but for the values that name the coupling", "program": "dft", "known_error": "We have no test on such crystals, and in our tests on nine compounds of Pd, Pt or Ir without moments, none an oxide, fluoride or chloride, HSE06 missed the measured gap by 0.3 eV on average, either way."}, "notes": ["If this gap lies between the filled and the empty d levels of Ir, excitations within that shell can absorb light far below it.", "HSE06's band edges were sought on its k-mesh, at points where the ground state's bands lie at or near their edges, and where its own levels pointed to a narrower gap. So a place that symmetry doesn't fix is usually taken from those bands, and is only rough.", "The change that spin–orbit coupling makes to the gap is from HSE06 made self-consistent with it.", "In our tests on five halides of Tl or Pb, HSE06's gap with the coupling was 0.4 to 1.0 eV narrower than the measured one.", "Coordinates of k are in the reciprocal axes of the conventional cell."], "values": {"band_gap_eV": 3.18, "gap_type": "indirect", "valence_top_at": "X", "conduction_bottom_at": "near k = (0.5, 0.5, 0.06)", "least_direct_gap_eV": 3.28, "least_direct_gap_at": "near k = (0.52, 0.52, 0.05)", "band_gap_with_spin_orbit_eV": 2.81, "least_direct_gap_with_spin_orbit_eV": 2.91}, "structure": {"cell": {"a": 10.602}, "sites": [["Cs", "8c", 0.25, 0.25, 0.25], ["Tl", "4a", 0, 0, 0], ["Ir", "4b", 0.5, 0.5, 0.5], ["Cl", "24e", 0.278, 0, 0]], "relaxed_in": "r²SCAN+rVV10", "starting_structure": "a calculated one from the Open Quantum Materials Database"}, "ground_state": {"method": "r²SCAN+rVV10", "program": "dft", "energy_above_hull_meV_per_atom": 0, "band_gap_eV": 2.07, "band_gap_with_spin_orbit_eV": 1.71, "magnetic_order": "none"}, "run_times": {"this_property": ["HSE06 single point with band energies, 2 runs (10 atoms): 9 s (3×3×3 k-mesh, bands at 5 k-points) and 10 s (16 k-points, bands at 3 k-points) on 16 vCPUs.", "HSE06+SOC single point with band energies (10 atoms, 16 k-points, bands at 3 k-points): 39 s on 16 vCPUs (AMD EPYC).", "Together these used 15 vCPU-minutes."]}}